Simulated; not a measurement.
{"property": "migration barrier of a dopant or an impurity", "host": "Al2O3", "host_structure": "corundum", "guest": "F", "defect": "interstitial F", "charge": 1, "unpaired_electrons": 0, "choice_of_charge": "A rough first look in r²SCAN tried the charges +1 and −1. This one was taken as the lowest of those over part of the gap. It needn't be the stable one at a given Fermi level.", "definition": "The highest point of the lowest path that was found on which the guest can travel without end in at least one direction, counted from the defect's lowest form (a form is a relaxed local minimum), at a fixed charge and spin. As for diffusion in equilibrium, the path needn't pass through that form, though a guest that starts there has to get out of it first. The guest may take a host atom's site while that atom stays beside it (within 3.3 Å for the lowest form, unless the path has a lower one, and about 4.7 Å on the way, or 0.3 Å more in the larger cell). It leaves out the energy to form the defect, and any trapping at others.", "method": "Plane-wave PAW DFT in our DFT code, on the host's r²SCAN lattice, with the supercell fixed and all atoms free. Forms were relaxed from many starts and joined by climbing-image elastic bands, in r²SCAN at 420 eV, in 80 sites with one mean-value k-point. The search then went on from its low forms and hops in 270 sites with the Γ point. In all it took 159 relaxations and 118 bands in r²SCAN. r²SCAN's barrier is from single points on the deciding structures, at 520 eV with one mean-value k-point. HSE06's adds to each of those the change from r²SCAN to HSE06 in the 80-site cell, where both relaxed the forms and the bands. HSE06 had no search of its own. The barrier has no spin polarisation. Single points at 420 eV, with the searches' k-points, then tested the lowest form and the highest saddle against r²SCAN's triplet and, if that lay under 2.5 eV above, against a start with opposite spins. Warnings about magnetism can come from those. A charged cell has a uniform background, and no correction, which would nearly cancel in a barrier. There is no zero-point, thermal, spin–orbit or added dispersion term.", "known_errors": "Against measured barriers of interstitials, r²SCAN missed 13 in covalent semiconductors, mostly silicon, by 0.11 eV on average (at worst 0.75 too low); 5 of H, Li and He in TiO₂, SnO₂ and In₂O₃ by 0.42 eV on average (at worst 1.15 too low); and 10 loosely measured ones, most in nitrides, by 0.43 eV on average (at worst 1.15 too low). HSE06 did about as well. None was of a halogen or in HfO₂, ZrO₂ or Al₂O₃, and a measured barrier can include trapping or be along a harder direction. The search can miss a lower form or path. A second one, with other random starts and twice the effort, moved 3 of 97 barriers by over 0.1 eV. VASP, on the same structures, came within 0.02 eV of 18 r²SCAN barriers of closed-shell defects in hosts with a gap, on average, and 0.11 at worst.", "doubts": ["Some of these results are doubtful; see the notes after them."], "migration_barrier_eV": {"r2SCAN": 2.0, "HSE06": 2.71}, "r2SCAN_barrier_is_for_travel": "within the (0 0 1) plane", "directions": {"about": "These are r²SCAN's as relaxed, and those by extent count from form A. Directions and planes are in the conventional cell, and stand for their equivalents, which together may span more dimensions than one path does. All but the lowest had a lighter search, and so are upper bounds.", "r2SCAN_barriers_by_extent_of_travel_eV": {"within the (0 0 1) plane": 2.0, "in all three dimensions": 2.33}}, "path": {"about": "Structures and energies here are r²SCAN's as relaxed, before the final single points, and energies count from form A. A letter stands for all of a form's copies by symmetry, and a hop may be taken either way. Up to five of the lowest forms are listed, with those on the path. Other atoms than those named may lie well off their sites.", "forms": {"A": {"r2SCAN_energy_eV": 0.0, "is": "F 0.4 Å from a site of O, with a displaced O atom 2.1 Å from it. Nearest to the guest are 2 Al at 1.81 to 1.90 Å and 1 O at 2.10 Å."}, "B": {"r2SCAN_energy_eV": 0.11, "is": "F on a site of O, with a displaced O atom 3.4 Å from it. Nearest to the guest are 3 Al at 1.92 to 2.11 Å and 1 Al at 2.36 Å."}, "C": {"r2SCAN_energy_eV": 0.11, "is": "F on a site of O, with a displaced O atom 2.2 Å from it. Nearest to the guest are 1 Al at 1.81 Å, 2 Al at 2.08 to 2.10 Å and 1 O at 2.19 Å."}, "D": {"r2SCAN_energy_eV": 0.2, "is": "F 0.3 Å from a site of O, with a displaced O atom 2.3 Å from it. Nearest to the guest are 3 Al at 1.93 to 2.11 Å, 1 O at 2.30 Å and 1 Al at 2.34 Å."}, "E": {"r2SCAN_energy_eV": 0.26, "is": "F on a site of O, with a displaced O atom 2.3 Å from it. Nearest to the guest are 4 Al at 1.96 to 2.08 Å and 2 O at 2.34 to 2.45 Å."}, "F": {"r2SCAN_energy_eV": 0.27, "is": "F 0.3 Å from a site of O, with a displaced O atom 2.2 Å from it. Nearest to the guest are 1 Al at 1.83 Å, 2 Al at 2.04 to 2.10 Å and 1 O at 2.19 Å."}, "G": {"r2SCAN_energy_eV": 0.43, "is": "F on a site of O, with a displaced O atom 2.5 Å from it. Nearest to the guest are 2 Al at 1.88 to 1.90 Å and 1 Al at 2.31 Å."}, "H": {"r2SCAN_energy_eV": 0.47, "is": "F on a site of O, with a displaced O atom 2.2 Å from it. Nearest to the guest are 3 Al at 1.96 to 2.00 Å, 2 O at 2.18 to 2.36 Å and 1 Al at 2.20 Å."}, "I": {"r2SCAN_energy_eV": 0.47, "is": "F on a site of O, with a displaced O atom 3.3 Å from it. Nearest to the guest are 4 Al at 1.98 to 2.12 Å and 1 O at 2.46 Å."}}, "hops": [{"hop": 1, "between": ["A", "B"], "largest_moves": "F by 2.4 Å, O by 2.2 Å and O by 1.7 Å", "r2SCAN_energies_along_it_eV": [0.0, 0.41, 1.29, 1.68, 2.0, 1.68, 1.7, 1.2, 1.07, 0.27, 0.11], "is_the_highest": true}, {"hop": 2, "between": ["B", "F"], "largest_moves": "O by 1.5 Å", "r2SCAN_energies_along_it_eV": [0.11, 0.4, 1.4, 0.65, 0.27]}, {"hop": 3, "between": ["H", "F"], "largest_moves": "O by 1.5 Å", "r2SCAN_energies_along_it_eV": [0.47, 0.54, 1.52, 0.86, 0.38, 0.27]}, {"hop": 4, "between": ["H", "E"], "largest_moves": "O by 0.6 Å and O by 0.5 Å", "r2SCAN_energies_along_it_eV": [0.47, 0.5, 0.45, 0.32, 0.26]}, {"hop": 5, "between": ["E", "I"], "largest_moves": "O by 0.7 Å", "r2SCAN_energies_along_it_eV": [0.26, 0.41, 0.59, 0.52, 0.47]}, {"hop": 6, "between": ["I", "I"], "largest_moves": "O by 1.4 Å", "r2SCAN_energies_along_it_eV": [0.47, 0.81, 1.43, 0.82, 0.47]}, {"hop": 7, "between": ["B", "G"], "largest_moves": "O by 1.9 Å", "r2SCAN_energies_along_it_eV": [0.11, 0.22, 0.45, 1.37, 0.76, 0.43]}, {"hop": 8, "between": ["G", "A"], "largest_moves": "O by 1.0 Å and O by 0.8 Å", "r2SCAN_energies_along_it_eV": [0.43, 1.02, 0.6, 0.17, 0.0]}], "a_sequence_of_hops_that_repeats": [1, 2, 3, 4, 5, 6, 5, 4, 3, 2, 7, 8], "at_the_highest_saddle": "Nearest to the guest are 1 Al at 1.70 Å and 2 O at 1.75 to 1.84 Å."}, "r2SCAN_as_relaxed_by_sites_in_the_supercell_eV": {"80": 1.97, "270": 2.0, "80, for the larger cell's form and saddle": 1.96}, "structures": {"about": "The cells are the host's r²SCAN ones. The atoms are those within 4.5 Å of the guest, in Å from it, as r²SCAN relaxed them. The saddle needn't lie beside the lowest form.", "space_group": "R-3c (167)", "conventional_cell_ang": [[4.759, 0.0, 0.0], [-2.379, 4.121, 0.0], [0.0, 0.0, 12.995]], "supercell_ang": [[-7.138, -12.364, 0.0], [-7.138, 12.364, 0.0], [0.0, -8.242, -12.995]], "lowest_form": ["F 0.00 0.00 0.00", "Al 0.83 1.27 0.99", "Al -1.69 -0.26 -0.84", "O 0.01 -2.10 0.04", "Al 0.89 -1.66 -1.48", "Al 0.87 -1.63 1.58", "O -0.89 1.00 -2.12", "O -0.14 2.53 0.09", "O -0.66 1.12 2.24", "O -2.33 1.21 0.06", "O 1.51 -0.11 2.23", "O 1.71 -0.23 -2.10", "O 2.43 1.23 0.08", "O -0.84 -1.50 -2.14", "O 2.28 -1.61 0.08", "O -0.85 -1.77 2.28", "O -2.52 -1.65 0.07", "Al -1.60 2.49 -1.26", "Al 0.77 1.13 -2.96", "Al -1.61 2.49 1.40", "Al 3.19 -0.25 -0.75", "Al -1.60 -0.27 3.09", "O -0.07 -3.50 0.25", "O 1.54 2.40 2.26", "Al -1.71 -3.07 0.99", "O 1.51 2.59 -2.09", "O -3.07 -0.29 -2.11", "Al -1.60 -0.27 -3.46", "Al 0.78 1.11 3.61", "O -3.24 -0.16 2.24", "Al 0.78 3.87 -0.78", "O 1.52 -3.19 -2.09", "O 1.71 -3.05 2.24", "Al 3.16 2.48 -1.25", "Al -3.98 1.10 0.92", "O 0.06 -0.16 -4.27", "Al 3.20 2.49 1.40", "O -2.33 3.73 0.07", "O -0.13 -0.28 4.40", "O -0.67 3.85 -2.10", "Al 3.19 -0.27 3.09", "O 2.43 3.74 0.07", "Al 3.18 -3.03 0.89"], "highest_saddle": ["F 0.00 0.00 0.00", "Al -0.36 0.79 1.46", "O -1.23 -1.19 0.32", "O 1.67 0.73 0.29", "O 0.67 -0.90 -1.93", "O -1.22 2.01 0.41", "Al 2.16 -0.88 -0.59", "O 1.16 -2.18 0.31", "Al -0.29 -2.28 -1.07", "O 0.42 -0.65 2.47", "O -1.92 0.42 -1.82", "O 0.46 2.01 -1.82", "Al -0.27 0.53 -2.70", "Al -0.26 -2.22 1.67", "Al -2.77 -0.82 -0.60", "Al 2.15 1.95 -1.06", "O -1.77 0.60 2.53", "O 0.51 1.88 2.54", "Al -0.26 3.31 -0.51", "Al 2.18 1.99 1.67", "Al -2.65 1.93 -1.00", "O -1.94 -2.11 -1.90", "O 2.85 0.43 -1.89", "O -3.39 0.67 0.32", "O 1.40 3.19 0.33", "O -1.00 -3.51 0.32", "Al -2.72 1.98 1.65", "O -1.92 -2.30 2.49", "O 3.78 -0.94 0.31", "Al 2.12 -0.84 -3.22", "O 3.03 0.57 2.49", "Al -0.27 0.55 3.95", "O 2.86 -2.11 -1.86", "Al 2.11 -0.81 3.32", "O 3.61 1.95 0.33", "O -1.72 3.29 -1.83", "O 0.47 -3.72 -1.87", "O -1.00 -0.72 -4.03", "O -3.59 -2.21 0.30", "O 1.19 0.55 -4.03", "Al -2.65 -0.84 -3.21", "Al 2.11 -3.57 1.15", "Al -2.67 -0.83 3.34", "O 2.82 -2.29 2.47", "O 0.65 -3.57 2.49"]}, "notes_on_the_results": {"doubts": ["At the highest saddle the closed shell isn't the lowest electronic state. With opposite spins free to part, and no net moment, a single point is lower in r²SCAN by 0.10 eV; in HSE06, on r²SCAN's structure in the smaller cell, by 0.36 eV; in HSE06, at its own highest saddle in the smaller cell, by 0.25 eV. The barrier as calculated is the closed shell's, and so may be too high, though another hop, which wasn't tested, could limit its fall."]}, "warnings_in_any_run_including_those_set_aside": {"cutoff_below_recommended": "The cutoff of 420 eV is below the recommended 500 eV.", "neb_end_point": "The first end point is at least 0.614 eV higher than another geometry on the same side of the energy maximum, so the barrier from this end point is underestimated.", "barrier_in_doubt": "The path is highest at an end point, so it has no barrier, to the accuracy of force_tolerance.", "lost_moment": "An atom or the cell lost its initial magnetic moment.", "gap_may_close": "The band gap may be spurious or overestimated because this calculation uses exact exchange with too few k-points."}, "run_times": ["a first look at one charge, with several r²SCAN relaxations side by side, in our DFT code (81 atoms): 129 s on 16 vCPUs (AMD EPYC).", "a stretch of the search, which is many r²SCAN relaxations and elastic bands, in our DFT code, 2 runs (81 to 271 atoms): 4,192 to 5,733 s each on 16 vCPUs (AMD EPYC).", "r²SCAN single point, in our DFT code, 2 runs (81 atoms): 8 s each on 16 vCPUs (AMD EPYC).", "r²SCAN single point, at the higher cutoff and on the finer mesh, in our DFT code, 4 runs (271 atoms): 45 to 61 s each on 16 vCPUs (AMD EPYC).", "relaxations in r²SCAN and then in HSE06, in our DFT code, 3 runs (81 atoms): 48 to 49 s each on 16 vCPUs (AMD EPYC).", "elastic bands in r²SCAN and then in HSE06, with their ends' relaxations, in our DFT code (81 atoms): 379 s on 16 vCPUs (AMD EPYC).", "HSE06 single point, in our DFT code (81 atoms): 31 s on 16 vCPUs (AMD EPYC).", "r²SCAN single points that test a closed shell against spin-polarised states, in our DFT code (271 atoms): 169 s on 16 vCPUs (AMD EPYC).", "r²SCAN and HSE06 single points that test a closed shell against spin-polarised states, in our DFT code, 2 runs (81 atoms): 96 to 120 s each on 16 vCPUs (AMD EPYC)."]}